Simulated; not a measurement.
{"what": "the P 2p, O 1s and Si 2p XPS lines at a defect", "defect": "a dangling bond on Si, backed by two Si and one O", "passivant": "P in place of the Si", "place": "1.3 Å into the Si from interface 1, Si(001) under SiO₂", "stack": "SiO₂ on Si(001)", "series": ["XPS lines: one dangling bond's passivants (at H133, a dangling bond on Si, backed by two Si and one O) in a stack of SiO₂ on Si(001), by the passivant", "XPS lines: P in place of the Si on the dangling bonds in a stack of SiO₂ on Si(001)"], "model": "The clean cell has 258 atoms and is 12.2 × 12.2 Å in the plane. It repeats 18 Å of Si and 12 Å of amorphous SiO₂, with no vacuum. In the plane the Si has r²SCAN's lattice constant (a = 5.444 Å). The film is one small, fully bonded network of about 2.3 g/cm³, which stands in for the glass. The channel's atoms with one, two and three bonds to O number 2, 6 and 2 at interface 1, and 4, 5 and 2 at interface 2. The cell is one of 48 networks that were annealed by switching bonds under a model of springs, with six H atoms on chosen sorts of site. The learned potential PET-MAD relaxed the lowest, and r²SCAN chose among eight for a low energy, a clean gap, a small field in the channel and a usual density. The cell was aged until 47 anneals and pushes with PET-MAD proposed nothing that r²SCAN put 0.01 eV lower. r²SCAN then relaxed its atoms and its period. A real interface has many local structures, and this is only one.", "method": "XPS binding energies by ΔSCF in VASP 6.6.1, with plane waves to 420 eV and PAW potentials, in the screened hybrid HSE06, the meta-GGA r²SCAN and the GGA PBEsol, each self-consistent. A binding energy is the total energy with one core electron taken from one atom, less the ground state's, with the atoms held. The valence electrons relax about the hole. The hole is spherical and has no spin, and the other core electrons are frozen, so there are no multiplets, spin–orbit splittings, satellites or widths. The structures were relaxed beforehand in our DFT code's HSE06. The runs have the one k-point (¼, ¼, ¼). The electron leaves the cell, and the hole's periodic images are removed by this study's own solution of Komsa and Pasquarello's model, with the layers' calculated optical permittivities. That leaves a lone hole at its nearest interface, with the thick layer on each side going on for ever, and with any layer of under 8.5 Å between them as it is. No layer has free carriers. The defect has the lowest form that a search found near its site, from starts that were built by rule or proposed by learned potentials. It's named as it was built, and its bonds show what it became. Only a few of the added and near atoms have a hole. Most near ones were picked for a bond to an added atom or for the largest change of their potential in our DFT code, so they aren't typical. Each charge has the spin that a search for lower electronic states found in our DFT code, and keeps it with the hole. Of the charges that stayed at the defect, those given are up to three that HSE06 has lowest as the Fermi level crosses the gap of Si, with the one at its top, and the neutral one of a bare O vacancy. None under −4 was tried, and those over +4 only for some impurities and added protons. The defect's own images are removed by that model too, with static permittivities, and its cell is lined up with the clean stack at the far atoms. The PAW files are H, O, P_GW and Si_GW. VASP's warning from BRMIX comes once, as a charged cell's run starts from neutral atoms' densities, and is harmless there. Where mixing didn't settle, a run went on by direct minimisation, and any error from FEXCP is that first try's.", "known_errors": "Against measurements, this study's HSE06 values (r²SCAN's at metals) were off on average by 0.32 eV (28.4%) in 55 shifts of atoms at interfaces or defects (with the right sign in 50 of the 51 of 0.3 eV or more), 0.33 eV (12.1%) in 16 shifts between layers (with the right sign in 16 of the 16 of 0.3 eV or more) and 0.42 eV (42% of a typical shift of 1 eV) in 38 lines counted from another element's or from a metal's Fermi level. Our marks are 25% with nine right signs in ten for each of the first two groups, and 0.5 eV for the third. By those, the first misses. Without GeO₂'s values, whose miss led us to change Ge's PAW file, the first group was 0.29 eV (26.6%) off, and the first misses. 49 more measured values have no calculated one. A measured peak's assignment to a bonding is itself often inferred, and some were measured on another shell, as Ga's and Ge's 3d. Of the shifts in the first two groups, O's 12 were 0.50 eV (32.1%) off; Si's 36 were 0.20 eV (10.8%) off. As a test of the frozen core, HSE06's shifts between gas molecules were set against all-electron ΔSCF in PySCF: P 2p was, on average over 2 shifts, 0.44 eV (8%) too large; O 1s was, on average over 15 shifts, 0.02 eV (1%) off; Si 2p was, on average over 5 shifts, 0.26 eV (12%) too large. In r²SCAN, a cell of twice the area moved six shifts in three clean stacks by up to 0.04 eV (4% of a shift of 1 eV), and a 4 × 4 mesh of k-points by up to 0.01. A shift between two layers includes this model's interface dipole. Its error can only be judged from the band offsets, which have the functional's own error too. In our DFT code's HSE06 its barrier for holes from Si into amorphous SiO₂, as a mean over its interfaces, is 0.74 eV (17%) under the median of 4 laboratories' measurements. Over this study's defects the size checks average 0.02, 0.03 and 0.07 eV at charges 0, ±1 and ±2 (about 9, 3 and 6% of the initial-state changes), though far-reaching forms have none. At ±3 and ±4, where few have one, the correction for the defect's images averages 0.4 eV (25%). No higher charge has one, so those are the least sure. ", "conventions": "A shift is positive where the binding energy is higher, and counts from a layer's mean line in the clean stack: O 1s from that of the amorphous SiO₂ and Si 2p from that of the Si. A mean line is that of the layer's regular inner atoms, with their mean initial state and the mean screening of up to three of them. A shift's initial-state part is that of the core's Kohn–Sham level in the ground state, and its final-state part is the rest, which comes from how the hole is screened. Each binding energy is calculated as a difference from the same line in a gas, and put on an absolute scale by the measured P 2p₃/₂ at 136.87 eV in PH₃ (as given in Perry, J. Am. Chem. Soc., 97, 4899, 1975, on an old scale that is probably about 0.2 eV low), O 1s at 539.9 eV in H₂O (as given in Huang, J. Chem. Theory Comput., 20, 7990, 2024) and Si 2p at 107.3 eV in SiH₄ (as given in Ozaki, arXiv:1607.05544, 2016). A shift uses no measured value. The valence edge of Si is its bulk's, at the layer's middle in the clean stack, in each functional's own bands, and a crystal's includes spin–orbit coupling. Its distance from this cell's last filled level is our DFT code's, with r²SCAN's for PBEsol. A measurement from the Fermi level is higher by that level's height over the edge. An IAO charge is an atom's charge in our DFT code's intrinsic atomic orbitals, in HSE06, without the hole. Atoms keep their numbers in the clean stack. A depth counts from the plane that divides two layers, which an interface's own atoms can lie on either side of. Both interfaces are Si(001) under SiO₂. Added atoms follow the last. A change is an atom's binding energy with the defect, less its own in the clean stack. Places in Å count from the defect's centre, with z across the layers.", "mean_lines_of_the_clean_stack": [{"line": "Si 2p", "layer": "Si", "inner_atoms": 90, "of_which_a_hole_counts_in_the_mean": 1, "shift_eV": "the zero", "Si 2p binding energy from the valence edge of Si, eV": {"HSE06": 99.15, "r²SCAN": 99.29, "PBEsol": 99.62}, "standard_deviation_of_their_initial_state_shifts_in_PBEsol_eV": 0.07, "slope_of_the_layer's_initial_state_shifts_along_z_in_PBEsol_eV_per_nm": 0.03, "part of the line that is screening by the other layers, in the continuum model, eV": 0.02}, {"line": "Si 2p", "layer": "amorphous SiO₂", "inner_atoms": 23, "of_which_a_hole_counts_in_the_mean": 3, "shift_eV": {"HSE06": 4.09, "r²SCAN": 4.21, "PBEsol": 3.82}, "Si 2p binding energy from the valence edge of Si, eV": {"HSE06": 103.24, "r²SCAN": 103.5, "PBEsol": 103.43}, "standard_deviation_of_their_initial_state_shifts_in_PBEsol_eV": 0.13, "slope_of_the_layer's_initial_state_shifts_along_z_in_PBEsol_eV_per_nm": 0.11, "part of the line that is screening by the other layers, in the continuum model, eV": -0.22}, {"line": "O 1s", "layer": "amorphous SiO₂", "inner_atoms": 42, "of_which_a_hole_counts_in_the_mean": 3, "shift_eV": "the zero", "O 1s binding energy from the valence edge of Si, eV": {"HSE06": 532.3, "r²SCAN": 532.63, "PBEsol": 532.79}, "standard_deviation_of_their_initial_state_shifts_in_PBEsol_eV": 0.1, "slope_of_the_layer's_initial_state_shifts_along_z_in_PBEsol_eV_per_nm": 0.11, "part of the line that is screening by the other layers, in the continuum model, eV": -0.22}], "the_same_atoms_in_the_clean_stack": [{"atom": "O181", "place": "0.7 Å into the Si from interface 1", "bonds_angstrom": {"Si130": 1.622, "Si128": 1.635}, "bond_angles_degrees": [148], "iao_charge": -0.89, "O 1s shift, eV": {"HSE06": -1.46, "r²SCAN": -1.46, "PBEsol": -1.42}, "parts_of_PBEsol's_shift_eV": {"initial_state": -0.08, "final_state": -1.34}}, {"atom": "Si112", "place": "2.5 Å into the Si from interface 1", "bonds_angstrom": {"Si128": 2.328, "Si123": 2.336, "Si101": 2.337, "Si110": 2.343}, "iao_charge": -0.16, "Si 2p shift, eV": {"HSE06": -0.3, "r²SCAN": -0.29, "PBEsol": -0.28}, "parts_of_PBEsol's_shift_eV": {"initial_state": -0.42, "final_state": 0.14}}], "with_the_defect": [{"charge": "0", "net_spin_moment_mu_B": 0, "Fermi levels at which our DFT code's HSE06 has it lowest of the charges that stayed at the defect, in eV over the valence edge of Si where that layer comes nearest, in a gap of 1.13 eV": [0.0, 1.13], "place": "1.1 Å into the Si from interface 1", "new_bonds_angstrom": {"Si112–P259": 2.29, "Si117–P259": 2.29, "O181–P259": 1.64}, "atoms_with_a_hole": [{"atom": "P259", "which": "added", "place": "1.1 Å into the Si from interface 1", "bonds_angstrom": {"O181": 1.636, "Si112": 2.288, "Si117": 2.294}, "bond_angles_degrees": [100, 100, 106], "iao_charge": 0.36, "P 2p₃/₂ binding energy from the valence edge of Si, eV": {"HSE06": 129.58, "r²SCAN": 129.77, "PBEsol": 129.94}}, {"atom": "O181", "which": "bonded to the added P", "place": "0.7 Å into the Si from interface 1", "bonds_angstrom": {"P259": 1.636, "Si130": 1.638}, "bond_angles_degrees": [152], "iao_charge": -0.85, "O 1s shift, eV": {"HSE06": -1.28, "r²SCAN": -1.26, "PBEsol": -1.23}, "parts_of_PBEsol's_shift_eV": {"initial_state": 0.35, "final_state": -1.58}, "change_eV": {"HSE06": 0.18, "r²SCAN": 0.19, "PBEsol": 0.19}, "parts_of_PBEsol's_change_eV": {"initial_state": 0.43, "final_state": -0.24}}, {"atom": "Si112", "which": "bonded to the added P", "place": "2.5 Å into the Si from interface 1", "bonds_angstrom": {"P259": 2.288, "Si101": 2.333, "Si110": 2.353, "Si123": 2.357}, "iao_charge": -0.03, "Si 2p shift, eV": {"HSE06": -0.02, "r²SCAN": -0.02, "PBEsol": -0.04}, "parts_of_PBEsol's_shift_eV": {"initial_state": -0.14, "final_state": 0.1}, "change_eV": {"HSE06": 0.28, "r²SCAN": 0.27, "PBEsol": 0.24}, "parts_of_PBEsol's_change_eV": {"initial_state": 0.28, "final_state": -0.04}}], "near_atoms_angstrom": {"P259": [0.0, 0.0, 0.0], "O181": [0.45, -1.52, 0.41], "Si112": [1.73, 0.56, -1.38], "Si117": [-1.78, -0.45, -1.37], "Si130": [0.99, -3.02, 0.04], "Si123": [3.64, 0.74, -0.01], "O256": [3.14, 1.43, 1.38], "Si107": [-1.26, -2.33, -2.71], "Si127": [-3.76, -0.59, -0.05], "Si110": [1.22, 2.53, -2.57], "Si108": [-2.41, 1.4, -2.62], "Si101": [2.41, -1.21, -2.74], "O239": [-3.36, -1.36, 1.35], "O197": [1.07, -3.64, 1.54], "O216": [-1.04, 3.79, 1.63], "O182": [4.23, -0.7, 0.51], "Si120": [-0.54, -4.12, -1.39]}, "PBEsol's initial-state changes of the near atoms' lines, with no hole, eV": {"O181 1s": 0.43, "Si112 2p": 0.28, "Si117 2p": 0.28, "Si130 2p": 0.12, "Si123 2p": 0.02, "O256 1s": -0.01, "Si107 2p": -0.02, "Si127 2p": 0.04, "Si110 2p": 0.03, "Si108 2p": 0.03, "Si101 2p": -0.04, "O239 1s": -0.01, "O197 1s": 0.05, "O216 1s": -0.03, "O182 1s": 0.01, "Si120 2p": 0.02}}], "agreement_of_the_functionals_on_the_changes": {"margin": 0.1, "all methods": {"on_each_atom's_sign": {"agree": 2, "disagree": 0}, "on_each_pair's_order": {"agree": 0, "disagree": 0, "too_close_to_tell": 1}}, "r²SCAN against HSE06": {"on_each_atom's_sign": {"agree": 2, "disagree": 0}, "on_each_pair's_order": {"agree": 0, "disagree": 0, "too_close_to_tell": 1}, "mean_difference": 0.0, "mean_absolute_difference_as_percent_of_the_mean_size": 4.3, "mean_absolute_difference_in_changes_between_atoms_as_percent_of_their_mean_size": 20.0}, "PBEsol against HSE06": {"on_each_atom's_sign": {"agree": 2, "disagree": 0}, "on_each_pair's_order": {"agree": 0, "disagree": 0, "too_close_to_tell": 1}, "mean_difference": -0.015, "mean_absolute_difference_as_percent_of_the_mean_size": 10.9, "mean_absolute_difference_in_changes_between_atoms_as_percent_of_their_mean_size": 50.0}}, "median minutes for one hole on 32 CPUs, with each functional starting from the last one's orbitals": {"PBEsol": 4.4, "r²SCAN": 5.2, "HSE06": 21.1}, "run_times": ["single points of the ground state in VASP, in PBEsol, then r²SCAN, then HSE06, 2 runs (257 to 258 atoms): 1,736 to 2,171 s each on 32 vCPUs (AMD EPYC, Intel Xeon).", "single points with a core hole in VASP, in PBEsol, then r²SCAN, then HSE06, 12 runs (257 to 258 atoms): 1,188 to 2,900 s each on 32 vCPUs (AMD EPYC, Intel Xeon)."]}